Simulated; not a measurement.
{"formula": "FeSb4", "space_group": "C222_1", "property": "electric field gradients and quadrupole couplings", "method": {"name": "r²SCAN", "program": "dft", "known_error": "In our tests on 74 crystals, 83 quadrupole couplings of various elements lay typically 10% from the measured ones, and within 25% four times in five, though small ones can be far off."}, "notes": ["The gradients are for atoms at rest. Vzz is the tensor's principal value of largest size. A coupling is the size of eQVzz/h, for the isotope's tabulated quadrupole moment Q (Stone, IAEA, INDC(NDS)-0833, 2021). A site's number counts its element's sites in the structure's order.", "Spin–orbit coupling is left out, which can move the gradients at and beside Sb. In our tests it moved some heavy elements' by next to nothing, and Bi's in Bi₂Se₃ by over half.", "The remaining notes are on the crystal's structure and ground state.", "r²SCAN puts the magnetic metals Cr, Fe and Co too low in energy beside many of their compounds, so one that has been made can seem unstable, most of all where that element is among its competing phases."], "caution": "The crystal's structure or ground state is in some doubt; see the notes after the results.", "structure": {"cell": {"a": 6.025, "b": 12.193, "c": 6.576}, "sites": [["Fe", "4b", 0, 0.1854, 0.25], ["Sb", "8c", 0.185, 0.1955, 0.6098], ["Sb", "8c", 0.2313, 0.4714, 0.7095]], "relaxed_in": "r²SCAN", "starting_structure": "a guess, made by putting other elements into another crystal's structure, and relaxing or resizing it with learned potentials"}, "values": {"sites": {"Fe": {"Vzz_1e21_V_per_m2": -3.05, "asymmetry": 0.28}, "Sb1": {"Vzz_1e21_V_per_m2": -31.9, "asymmetry": 0.79, "Vzz_axis": "at 23° to its shortest bond (to Fe)", "isotope": "121Sb", "quadrupole_coupling_size_MHz": 418, "highest_NQR_line_MHz": 115}, "Sb2": {"Vzz_1e21_V_per_m2": -18.2, "asymmetry": 0.37, "Vzz_axis": "towards a neighbouring Fe", "isotope": "121Sb", "quadrupole_coupling_size_MHz": 239, "highest_NQR_line_MHz": 69.9}}}, "ground_state": {"method": "r²SCAN", "program": "dft", "energy_above_hull_meV_per_atom": 116, "magnetic_order": "none"}, "notes_on_the_results": {"notes": ["By Löwdin's projections, Sb1's p orbital along the axis of Vzz holds 1.29 electrons, and the two across it 1.00 each on average; Sb2's p orbital along the axis of Vzz holds 1.18 electrons, and the two across it 1.04 each on average. These counts move charge from anions to cations, so they compare only between sites with like neighbours, and to about 0.03 electron. In our tests such counts followed large changes of a gradient, but not always those of about 10%.", "The remaining notes are on the crystal's structure and ground state.", "In r²SCAN, a gap as narrow as this crystal's is often half the real one, or less."]}, "run_times": {"this_property": ["r²SCAN single point with electric field gradients (10 atoms, 144 k-points): 21 s on 4 vCPUs (AMD EPYC).", "r²SCAN single point (10 atoms, 144 k-points): 32 s on 4 vCPUs (AMD EPYC).", "Together these used 3.5 vCPU-minutes."]}}